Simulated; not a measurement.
{"formula": "PrAsS", "space_group": "Pnma", "property": "optical response and colour of a metal", "method": {"name": "r²SCAN", "program": "our DFT code", "known_error": "In our tests on 21 metals, its reflectance near 633 nm missed the measured one by 4 percentage points in the median, but by 19 to 28 in copper, TiN and AuAl₂, and in an earlier test by 38 in VN."}, "notes": ["The spectrum is that of independent particles, without local fields or spin–orbit coupling. The free electrons' damping isn't calculated, but taken as 0.1 eV. The transitions between bands are smeared by 0.1 eV, and their lifetimes, which would smooth peaks and dips, are left out.", "A reflectance is a flat surface's at normal incidence, and the colour is that of its mirror reflection in daylight. They and ε are means over polarisations. The film is free-standing and has that mean ε, and the sunlight is AM1.5G. The sphere is far smaller than the wavelength, and a value for a range is a mean over photon energy.", "The 4f electrons of Pr are held in the core, so every transition from or to them is missing.", "The remaining notes are on the crystal's structure and ground state.", "Pr is calculated as trivalent, with its 4f electrons held in the core, so their moment and levels are left out. Its PAW file is pslibrary's, regenerated with an added f projector that was set by agreement with VASP."], "caution": "Some of these results are doubtful; see the notes after them.", "values": {"unscreened_plasma_energy_of_free_electrons_eV": null, "polarisation_of_plasmon_and_onset": "none, as they are those of the mean ε", "lowest_plasmon_eV": null, "interband_onset_eV": null, "reflectance_percent": {"450 nm": 38, "550 nm": 41, "633 nm": 39, "650 nm": 39}, "permittivity_at_633_nm": {"ε1": 11, "ε2": 11}, "interband_ε2": {"0.5 eV": 13, "0.75 eV": 12, "1 eV": 13, "1.25 eV": 12, "1.5 eV": 11, "2 eV": 11, "3 eV": 9.1, "5 eV": 11}, "colour_CIELAB": {"L*": 70, "a*": -2, "b*": 2, "C*": 3}, "sunlight_absorbed_by_an_opaque_piece_percent": 60, "daylight_through_a_10_nm_film_percent": 33, "width_of_hyperbolic_range_eV": 0.0, "absorption_of_a_small_sphere_in_water_um2_per_um3": {"400 to 700 nm": 11, "700 to 1350 nm": 3.7}, "mean_interband_ε2_from_800_to_2500_nm": 12}, "structure": {"cell": {"a": 17.693, "b": 3.935, "c": 4.015}, "sites": [["Pr", "4c", 0.1454, 0.25, 0.2298], ["As", "4c", 0.002, 0.25, 0.7038], ["S", "4c", 0.3132, 0.25, 0.2326]], "relaxed_in": "r²SCAN", "starting_structure": "a calculated one from the Materials Project"}, "ground_state": {"method": "r²SCAN", "program": "our DFT code", "energy_above_hull_meV_per_atom": 0, "magnetic_order_without_4f_moments": "none"}, "notes_on_the_results": {"notes": ["In this method it is a semimetal, whose few free carriers depend on how the Fermi level is smeared. Their plasma energy comes out about 0.4 eV (0.0 along a, 0.7 along b and 0.2 along c), which is too rough to count as a value, and the plasmon gets none either.", "Up to 8 eV, the mean ε₂ of the transitions between bands has local peaks of 14 at 2.3 eV and 11 at 5.2 eV. It is already over 1 at 0.3 eV, the lowest energy that is looked at, so no onset is given.", "At 633 nm, by axis, ε is 9.3 + 3.8i along a, 4.8 + 14i along b and 18 + 14i along c. Depending on the polarisation, it reflects 28% along a, 44% along b and 45% along c, a contrast of 17 points.", "The absorption of a small sphere of it in water has no strong, clear peak between 0.5 and 5 eV, but rises to 33 μm² per μm³ by 5 eV. The sphere's plasmon needs ε₁ near −3.5 and a small ε₂.", "From 5.82 eV to 6.43 eV, ε₁ is negative for one polarisation and positive for another. But to count as hyperbolic it has to be larger in size than ε₂ in both, and no such range is 0.05 eV wide. Within that stretch it comes nearest at 6.08 eV, where ε is 0.71 + 8.3i along a, −1.7 + 11i along b and −1.2 + 10i along c.", "The remaining notes are on the crystal's structure and ground state.", "Learned potentials relaxed some other structures of this formula and put them higher, and DFT didn't calculate them, so one may still be lower.", "The ground state's bands, in r²SCAN, touch or overlap only slightly, and that functional can close a real gap."]}, "run_times": {"this_property": ["Our DFT code, r²SCAN single point with independent-particle optics (12 atoms, 140 k-points, 99 empty bands): 33 min on 4 vCPUs (AMD EPYC)."]}}